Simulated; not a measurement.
{"formula": "Rb4MoF10", "space_group": "Cm", "property": "electric field gradients and quadrupole couplings", "method": {"name": "r²SCAN", "program": "dft", "known_error": "In our tests on 74 crystals, 83 quadrupole couplings of various elements lay typically 10% from the measured ones, and within 25% four times in five, though small ones can be far off."}, "notes": ["The gradients are for atoms at rest. Vzz is the tensor's principal value of largest size. A coupling is the size of eQVzz/h, for the isotope's tabulated quadrupole moment Q (Stone, IAEA, INDC(NDS)-0833, 2021). A site's number counts its element's sites in the structure's order.", "The remaining notes are on the crystal's structure and ground state.", "The gap of a halide in r²SCAN is typically 25 to 35% too narrow, by our tests."], "values": {"sites": {"Rb1": {"Vzz_1e21_V_per_m2": 9.34, "asymmetry": 0.29, "Vzz_axis": "at 88° to its shortest bond (to F)", "isotope": "87Rb", "quadrupole_coupling_size_MHz": 30.2, "highest_NQR_line_MHz": 15.3}, "Rb2": {"Vzz_1e21_V_per_m2": 5.32, "asymmetry": 0.49, "Vzz_axis": "at 82° to its shortest bond (to F)", "isotope": "87Rb", "quadrupole_coupling_size_MHz": 17.2, "highest_NQR_line_MHz": 8.94}, "Rb3": {"Vzz_1e21_V_per_m2": 5.28, "asymmetry": 0.27, "Vzz_axis": "at 73° to its shortest bond (to F)", "isotope": "87Rb", "quadrupole_coupling_size_MHz": 17.0, "highest_NQR_line_MHz": 8.62}, "Rb4": {"Vzz_1e21_V_per_m2": 8.48, "asymmetry": 0.09, "Vzz_axis": "along c", "isotope": "87Rb", "quadrupole_coupling_size_MHz": 27.4, "highest_NQR_line_MHz": 13.7}, "Mo": {"Vzz_1e21_V_per_m2": 8.41, "asymmetry": 0.19, "isotope": "95Mo", "quadrupole_coupling_size_MHz": 4.48, "highest_NQR_line_MHz": 1.33}, "F1": {"Vzz_1e21_V_per_m2": 13.3, "asymmetry": 0.58}, "F2": {"Vzz_1e21_V_per_m2": 13.5, "asymmetry": 0.53}, "F3": {"Vzz_1e21_V_per_m2": -0.93, "asymmetry": 0.31}, "F4": {"Vzz_1e21_V_per_m2": 15.9, "asymmetry": 0.15}, "F5": {"Vzz_1e21_V_per_m2": 14.6, "asymmetry": 0.36}, "F6": {"Vzz_1e21_V_per_m2": 14.5, "asymmetry": 0.36}}}, "structure": {"cell": {"a": 12.6, "b": 6.634, "c": 9.016, "beta": 129.89}, "sites": [["Rb", "2a", 0, 0, 0], ["Rb", "2a", 0.1408, 0, 0.5634], ["Rb", "2a", 0.3732, 0, 0.1652], ["Rb", "2a", 0.7671, 0, 0.4277], ["Mo", "2a", 0.5432, 0, 0.7456], ["F", "2a", 0.6299, 0, 0.0121], ["F", "2a", 0.6881, 0, 0.7306], ["F", "4b", 0.0661, 0.241, 0.2762], ["F", "4b", 0.139, 0.2391, 0.8508], ["F", "4b", 0.4124, 0.172, 0.7341], ["F", "4b", 0.458, 0.1725, 0.5201]], "relaxed_in": "r²SCAN", "starting_structure": "a guess, made by putting other elements into another crystal's structure, and relaxing or resizing it with learned potentials"}, "ground_state": {"method": "r²SCAN", "program": "dft", "energy_above_hull_meV_per_atom": 5, "magnetic_order": "none"}, "notes_on_the_results": {"notes": ["The remaining notes are on the crystal's structure and ground state.", "The crystal's relaxation began in space group P1 with 15 atoms in the primitive cell, and ended within 0.03 Å of the higher symmetry of space group Cm."]}, "run_times": {"this_property": ["r²SCAN single point with electric field gradients (15 atoms, 150 k-points): 19 s on 16 vCPUs (Intel Xeon)."]}}